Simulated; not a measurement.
{"formula": "Na2Ba", "space_group": "P6_3/mmc", "property": "plasma frequency and Fermi velocity", "method": {"name": "r²SCAN", "program": "The DFT code and BoltzTraP2 26.3.1", "known_error": "In our tests on 28 metals, its plasma frequencies missed the measured ones by 13% in the median and were mostly too high, most of all in the magnets Fe and FeSn, at 1.7 and 2.6 times the measured."}, "notes": ["BoltzTraP2 interpolated the bands from 216 irreducible k-points. The sums over the Fermi surface are at 300 K, without spin–orbit coupling. The plasma frequency is Drude's, unscreened. All electrons are taken to have one mean free path λ, which isn't calculated. Correlations that make electrons heavier are left out."], "values": {"plasma_frequency_eV": 2.15, "rms_fermi_velocity_1e5_m_per_s": 3.49, "resistivity_times_mean_free_path_1e-16_ohm_m2": 39.9, "lowest_plasma_frequency_eV": 1.64, "highest_plasma_frequency_eV": 2.36, "resistivity_times_mean_free_path_along_best_axis_1e-16_ohm_m2": 34.1, "resistivity_times_mean_free_path_along_worst_axis_1e-16_ohm_m2": 60.5}, "structure": {"cell": {"a": 7.4, "c": 11.923}, "sites": [["Na", "2a", 0, 0, 0], ["Na", "6h", 0.1686, 0.3372, 0.25], ["Ba", "4f", "1/3", "2/3", 0.561]], "relaxed_in": "r²SCAN", "starting_structure": "a measured one from the Crystallography Open Database"}, "ground_state": {"method": "r²SCAN", "program": "dft", "energy_above_hull_meV_per_atom": 0, "magnetic_order": "none"}, "notes_on_the_results": {"notes": ["The plasma frequency is 2.36 eV in the ab plane and 1.64 along c, with a root mean square of 2.15. On their own k-mesh, these sums have 0.68 states per eV and atom at the Fermi level.", "The resistivity times λ is 34.1 × 10⁻¹⁶ Ω m² in the ab plane and 60.5 along c, with a harmonic mean of 39.9."]}, "run_times": {"this_property": ["r²SCAN single point with band energies, 7 runs (12 atoms, 108 k-points): from 11 s (bands at 24 k-points) to 27 s (bands at 320 k-points) on 16 vCPUs (AMD EPYC), summing to 2.3 min.", "BoltzTraP2, band interpolation and Boltzmann transport, 4 runs (12 atoms): from 3 s (10 bands, 24 irreducible k-points) to 4 s (10 bands, 216 irreducible k-points) on 4 vCPUs (AMD EPYC), summing to 14 s.", "Together these used 38 vCPU-minutes."]}}